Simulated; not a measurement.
{"formula": "ZrCuZnSn", "space_group": "Pmmm", "property": "Bader charges", "method": {"name": "r²SCAN, with Bader's analysis of the density", "program": "our DFT code", "known_error": "In our tests on over 100 crystals, our DFT code's and VASP's mean charges of an element differed by 0.01 e in the median, and by about 0.3 e at most, in perchlorates, where our DFT code's match a calculation with all the electrons."}, "notes": ["A Bader charge is not an oxidation state: in a salt it's usually smaller, and in an alloy it also counts how the atoms share the space.", "Our own script averages the atoms' charges, and gives any maximum of the density on a bond between two like atoms of a non-metal or metalloid to those atoms.", "Electrons between the atoms, as in an electride, count as an atom's unless the density has a maximum there.", "The values leave out spin–orbit coupling."], "structure": {"cell": {"a": 4.098, "b": 4.124, "c": 4.15}, "sites": [["Zr", "1a", 0, 0, 0], ["Cu", "1g", 0, 0.5, 0.5], ["Zn", "1f", 0.5, 0.5, 0], ["Sn", "1d", 0.5, 0, 0.5]], "relaxed_in": "r²SCAN", "starting_structure": "a calculated one from the Alexandria database"}, "values": {"mean_charges_e": {"Zr": 1.34, "Cu": -0.49, "Zn": -0.31, "Sn": -0.53}, "mean_basin_volumes_Å3": {"Zr": 15.0, "Cu": 16.2, "Zn": 16.3, "Sn": 22.6}}, "ground_state": {"method": "r²SCAN", "program": "our DFT code", "energy_above_hull_meV_per_atom": 62, "magnetic_order": "none"}, "run_times": {"this_property": ["Our DFT code, r²SCAN single point with Bader charges (4 atoms, 2,816 k-points): 27 s on 4 vCPUs (AMD EPYC)."]}}